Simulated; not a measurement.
{"formula": "CePtSn", "space_group": "P-62m", "property": "Mössbauer parameters", "of": {"nucleus": "119Sn"}, "method": {"name": "r²SCAN", "program": "dft", "known_error": "In our tests its isomer shifts missed 27 measured ones by 0.12 mm/s on average, and its splittings were typically a quarter off, and too large for tin(II)."}, "notes": ["The parameters are for atoms at rest. Velocities are for the γ ray of 23.87 keV. The splitting has the sign of eQVzz, for the excited level's tabulated quadrupole moment Q of −132 mb (Stone, IAEA, INDC(NDS)-0833, 2021).", "The hyperfine field rests on the calculated magnetic order, leaves out its orbital and dipolar parts, and isn't given as a value. At Sb in Pd₂MnSb it was 15% too large (Phys. Rev. C 13, OSTI 7362589).", "The isomer shift is against CaSnO₃ or SnO₂, from the density at the nucleus by a straight line that is fitted to the measured shifts of 27 sites. How well it ranks similar crystals hasn't been tested.", "Spin–orbit coupling is left out, which can move the gradients at and beside Ce, Pt and Sn. In our tests it moved some heavy elements' by next to nothing, and Bi's in Bi₂Se₃ by over half.", "The gradients are those of the magnetic state, whose order, uneven filling of the orbitals or slight distortion can give a site a gradient or an asymmetry that the structure's symmetry forbids.", "The remaining notes are on the crystal's structure and ground state.", "r²SCAN leaves the 4f electron of trivalent Ce at the Fermi level, which can make an insulator a metal. A partly filled 4f shell has several states in r²SCAN, and a calculation can end in one that is up to 0.1 eV per atom above the lowest.", "r²SCAN can give a metal moments that are too large, or that the real one lacks, and can choose the wrong order."], "caution": "The crystal's structure or ground state is in some doubt; see the notes after the results.", "structure": {"cell": {"a": 7.61, "c": 4.169}, "sites": [["Ce", "3f", 0.4138, 0, 0], ["Pt", "1a", 0, 0, 0], ["Pt", "2d", "1/3", "2/3", 0.5], ["Sn", "3g", 0.7496, 0, 0.5]], "relaxed_in": "r²SCAN", "starting_structure": "a calculated one from the Materials Project"}, "values": {"sites": {"Sn": {"isomer_shift_mm_per_s": 1.8, "quadrupole_splitting_mm_per_s": -0.66, "Vzz_1e21_V_per_m2": 8.01, "asymmetry": 0.02, "Vzz_axis": "at right angles to c", "contact_hyperfine_field_T": null}}}, "ground_state": {"method": "r²SCAN", "program": "dft", "energy_above_hull_meV_per_atom": 0, "magnetic_order": "ferromagnetic", "kind_of_order_is_decided_in_this_method": false}, "notes_on_the_results": {"notes": ["At Sn the calculation gives a contact hyperfine field of −4.1 T, counted as positive along the crystal's net spin moment.", "By Löwdin's projections, Sn's valence shell holds 1.38 s and 2.85 p electrons, of which the p orbital along the axis of Vzz holds 0.87 electrons, and the two across it 0.99 each on average. These counts move charge from anions to cations, so they compare only between sites with like neighbours, and to about 0.03 electron. In our tests an imbalance of under 0.2 electron followed the gradient poorly. In a few test crystals an s electron was worth about +3.6 mm/s of shift, and a p electron −0.4.", "The remaining notes are on the crystal's structure and ground state.", "The magnetic order is undecided, since the lowest states are too close to rank with confidence.", "Spin–orbit coupling takes the ground state's density of states at the Fermi level from 0.32 to 0.39 per eV per atom."]}, "run_times": {"this_property": ["r²SCAN single point with electric field gradients, 2 runs (9 atoms, spin-polarised): 2.9 min (1,215 k-points) and 4.8 min (2,420 k-points) on 16 vCPUs (AMD EPYC).", "r²SCAN single point (9 atoms, 588 k-points, spin-polarised): 5.2 min on 4 vCPUs (AMD EPYC).", "Together these used 2.4 vCPU-hours."]}}